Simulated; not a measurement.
{"formula": "Hf3ZnAl2", "space_group": "P4/mmm", "property": "electric field gradients and quadrupole couplings", "method": {"name": "r²SCAN", "program": "dft", "known_error": "In our tests on 74 crystals, 83 quadrupole couplings of various elements lay typically 10% from the measured ones, and within 25% four times in five, though small ones can be far off."}, "notes": ["The gradients are for atoms at rest. Vzz is the tensor's principal value of largest size. A coupling is the size of eQVzz/h, for the isotope's tabulated quadrupole moment Q (Stone, IAEA, INDC(NDS)-0833, 2021). A site's number counts its element's sites in the structure's order.", "Spin–orbit coupling is left out, which can move the gradients at and beside Hf. In our tests it moved some heavy elements' by next to nothing, and Bi's in Bi₂Se₃ by over half."], "caution": "Some of these results are doubtful; see the notes after them.", "values": {"sites": {"Hf1": {"Vzz_1e21_V_per_m2": 12.9, "asymmetry": 0.0, "isotope": "177Hf", "quadrupole_coupling_size_MHz": 1050, "highest_NQR_line_MHz": 225}, "Hf2": {"Vzz_1e21_V_per_m2": 8.5, "asymmetry": 0.0, "isotope": "177Hf", "quadrupole_coupling_size_MHz": 692, "highest_NQR_line_MHz": 148}, "Zn": {"Vzz_1e21_V_per_m2": -4.01, "asymmetry": 0.0, "isotope": "67Zn", "quadrupole_coupling_size_MHz": 11.8, "highest_NQR_line_MHz": 3.54}, "Al": {"Vzz_1e21_V_per_m2": -2.55, "asymmetry": 0.0, "Vzz_axis": "along c", "isotope": "27Al", "quadrupole_coupling_size_MHz": 9.03, "highest_NQR_line_MHz": 2.71}}}, "structure": {"cell": {"a": 3.005, "c": 12.147}, "sites": [["Hf", "1a", 0, 0, 0], ["Hf", "2g", 0, 0, 0.3386], ["Zn", "1d", 0.5, 0.5, 0.5], ["Al", "2h", 0.5, 0.5, 0.1701]], "relaxed_in": "r²SCAN", "starting_structure": "a calculated one from the Alexandria database"}, "ground_state": {"method": "r²SCAN", "program": "dft", "energy_above_hull_meV_per_atom": 94, "magnetic_order": "none"}, "notes_on_the_results": {"notes": ["By Löwdin's projections, Al's p orbital along the axis of Vzz holds 0.92 electrons, and the two across it 0.73 each on average. These counts move charge from anions to cations, so they compare only between sites with like neighbours, and to about 0.03 electron. In our tests an imbalance of under 0.2 electron followed the gradient poorly.", "At Hf1, Hf2 and Zn, a coarser mesh of k-points may change the gradient by up to a quarter, or by 0.04 × 10²¹ V/m² where it is small."]}, "run_times": {"this_property": ["r²SCAN single point with electric field gradients (6 atoms, 3,610 k-points): 11 s on 16 vCPUs (AMD EPYC).", "r²SCAN single point with electric field gradients (6 atoms, 1,734 k-points): 35 s on 4 vCPUs (Intel Xeon).", "r²SCAN single point (6 atoms, 768 k-points): 22 s on 4 vCPUs (Intel Xeon).", "Together these used 6.7 vCPU-minutes."]}}